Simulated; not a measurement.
{"formula": "Ti2Ta3B6", "space_group": "Cmmm", "property": "plasma frequency and Fermi velocity", "method": {"name": "r²SCAN", "program": "The DFT code and BoltzTraP2 26.3.1", "known_error": "In our tests on 28 metals, its plasma frequencies missed the measured ones by 13% in the median and were mostly too high, most of all in the magnets Fe and FeSn, at 1.7 and 2.6 times the measured."}, "notes": ["BoltzTraP2 interpolated the bands from 818 irreducible k-points. The sums over the Fermi surface are at 300 K, without spin–orbit coupling. The plasma frequency is Drude's, unscreened. All electrons are taken to have one mean free path λ, which isn't calculated. Correlations that make electrons heavier are left out."], "structure": {"cell": {"a": 3.1, "b": 22.484, "c": 3.272}, "sites": [["Ti", "4i", 0, 0.3043, 0], ["Ta", "2c", 0.5, 0, 0.5], ["Ta", "4j", 0, 0.116, 0.5], ["B", "4i", 0, 0.0403, 0], ["B", "4i", 0, 0.4165, 0], ["B", "4j", 0, 0.2282, 0.5]], "relaxed_in": "r²SCAN", "starting_structure": "a calculated one from the Open Quantum Materials Database"}, "values": {"plasma_frequency_eV": 3.61, "rms_fermi_velocity_1e5_m_per_s": 4.98, "resistivity_times_mean_free_path_1e-16_ohm_m2": 20.3, "lowest_plasma_frequency_eV": 2.98, "highest_plasma_frequency_eV": 4.35, "resistivity_times_mean_free_path_along_best_axis_1e-16_ohm_m2": 14.8, "resistivity_times_mean_free_path_along_worst_axis_1e-16_ohm_m2": 29.6}, "ground_state": {"method": "r²SCAN", "program": "dft", "energy_above_hull_meV_per_atom": 64, "magnetic_order": "none"}, "notes_on_the_results": {"notes": ["The plasma frequency is 4.35 eV along a, 3.37 along c and 2.98 along b, with a root mean square of 3.61. On their own k-mesh, these sums have 0.21 states per eV and atom at the Fermi level.", "The resistivity times λ is 14.8 × 10⁻¹⁶ Ω m² along a, 21.4 along c and 29.6 along b, with a harmonic mean of 20.3.", "The remaining notes are on the crystal's structure and ground state.", "Another structure of this formula, one from OQMD in space group Cmmm too but with its atoms arranged differently, lies 38 meV per atom below the crystal."]}, "run_times": {"this_property": ["r²SCAN single point with band energies, 5 runs (11 atoms, 560 k-points): from 6 s (bands at 128 k-points) to 21 s (bands at 320 k-points) on 16 vCPUs, summing to 57 s.", "BoltzTraP2, band interpolation and Boltzmann transport, 3 runs (11 atoms, 5 bands): from 5 s (128 irreducible k-points) to 7 s (818 irreducible k-points) on 4 vCPUs (AMD EPYC), summing to 17 s.", "Together these used 16 vCPU-minutes."]}}